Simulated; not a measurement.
{"formula": "Zr4GaGe", "space_group": "P4/mcc", "property": "plasma frequency and Fermi velocity", "method": {"name": "r²SCAN", "program": "The DFT code and BoltzTraP2 26.3.1", "known_error": "In our tests on 28 metals, its plasma frequencies missed the measured ones by 13% in the median and were mostly too high, most of all in the magnets Fe and FeSn, at 1.7 and 2.6 times the measured."}, "notes": ["BoltzTraP2 interpolated the bands from 3825 irreducible k-points. The sums over the Fermi surface are at 300 K, without spin–orbit coupling. The plasma frequency is Drude's, unscreened. All electrons are taken to have one mean free path λ, which isn't calculated. Correlations that make electrons heavier are left out."], "values": {"plasma_frequency_eV": 3.71, "rms_fermi_velocity_1e5_m_per_s": 3.82, "resistivity_times_mean_free_path_1e-16_ohm_m2": 14.6, "lowest_plasma_frequency_eV": 3.26, "highest_plasma_frequency_eV": 4.48, "resistivity_times_mean_free_path_along_best_axis_1e-16_ohm_m2": 11.3, "resistivity_times_mean_free_path_along_worst_axis_1e-16_ohm_m2": 17.1}, "structure": {"cell": {"a": 6.687, "c": 5.418}, "sites": [["Zr", "8m", 0.1554, 0.3458, 0], ["Ga", "2a", 0, 0, 0.25], ["Ge", "2c", 0.5, 0.5, 0.25]], "relaxed_in": "r²SCAN", "starting_structure": "a calculated one from the Alexandria database"}, "ground_state": {"method": "r²SCAN", "program": "dft", "energy_above_hull_meV_per_atom": 9, "magnetic_order": "none"}, "notes_on_the_results": {"notes": ["The plasma frequency is 3.26 eV in the ab plane and 4.48 along c, with a root mean square of 3.71. On their own k-mesh, these sums have 0.73 states per eV and atom at the Fermi level.", "The resistivity times λ is 17.1 × 10⁻¹⁶ Ω m² in the ab plane and 11.3 along c, with a harmonic mean of 14.6.", "The remaining notes are on the crystal's structure and ground state.", "The crystal lies 9 meV per atom above another structure of this formula, one built by analogy with a form of Hf₄GaGe, in space group I422."]}, "run_times": {"this_property": ["r²SCAN single point with band energies (12 atoms, 180 k-points, bands at 42 k-points): 21 s on 4 vCPUs (AMD EPYC).", "r²SCAN single point with band energies, 12 runs (12 atoms, 180 k-points): from 8 s (bands at 225 k-points) to 48 s (bands at 1,275 k-points) on 16 vCPUs (AMD EPYC), summing to 5.4 min.", "BoltzTraP2, band interpolation and Boltzmann transport, 5 runs (12 atoms): from 3 s (10 bands, 42 irreducible k-points) to 19 s (12 bands, 1,440 irreducible k-points) on 4 vCPUs (Intel Xeon), summing to 34 s.", "BoltzTraP2, band interpolation and Boltzmann transport (12 atoms, 12 bands, 3,825 irreducible k-points): 72 s on 32 vCPUs (Intel Xeon).", "Together these used 2.1 vCPU-hours."]}}